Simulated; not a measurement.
{"what": "One Xe atom of 6.8 eV hits bare Pt(111), at 30° from the normal, as an ion from a plasma would", "aimed_at": "point 1 of an evenly scattered sequence, travelling at 198° from the x axis", "series": "Other records change one of the energy, the projectile, the angle, the aim and the surface.", "method": "Born–Oppenheimer dynamics on r²SCAN forces from plane-wave PAW DFT in VASP, at a cutoff of 400 eV, with the PAW files Pt and Xe_GW, the Γ point, Gaussian smearing of 0.2 eV and no dipole correction. Our script moved the atoms by velocity Verlet, with a varying time step. The slab was relaxed in r²SCAN, to forces of 0.02 eV/Å, and starts at rest, with no thermal or zero-point motion. The Xe arrives as a neutral atom with 6.8 eV far from the surface, and stands for an ion that has been neutralised on its way in. The atoms at the slab's back are on weak springs, with friction and a mass of at least 16 daltons, so that they take up the shock as a deep solid would. Atoms over 5.5 Å to the side of the first contact have a weaker friction, which takes up what would have spread sideways, unless the projectile has touched them or they're off their sites. Spin-polarised states are tried as atoms come loose, but only for H and for those with two or more unpaired electrons when free, and not always for fast ones, which can be taken out from 1 Å beyond a bond's length. If a trial's state is lower, and the atom or group that gains the moment is loose, that gets the difference back as motion, having been pulled back by too high a state. Otherwise the difference is lost. Whatever comes clear of the slab is taken out of the cell, and its energy is corrected for the rest of its way by calculating it and the slab apart. The run ends 60 fs after the last atom had 1 eV or was on its way out, or at a limit of time or steps. It goes on for up to 510 fs after the hardest collision while a halogen, or a projectile heavier than He, is driven in and most of the energy is potential, since it may then rebound. If a bond has changed, an atom other than H is over 2 Å from its place, or the slab has gained or lost an atom, it's then relaxed with its back held, which is a sudden quench.", "surface": "The slab was cut from the bulk crystal, with 5 atomic layers. The lowest 2 are held at the bulk's places. For this impact it was repeated sideways, to 2.33 times the area. The cell is Pt₁₄₀, over 187 Å², and 9.0 Å thick. Here only 28 atoms count as its back, and the rest are free.", "known_errors": "This is one trajectory, and no yield or mean. The first collision changes smoothly with the aim and the energy, but what leaves and what damage stays can change wholly with a shift of a few tenths of an Å, as a real surface's vibrations would bring. The surface is undamaged, where one under a plasma is soon disordered. The electrons stay in their ground state, so an ion's neutralisation energy and any heating of the electrons are left out. The usual cells' sizes and frictions were tested with the learned potential NEP89 and a ZBL repulsion, on 780 impacts of Ar at 25 to 75 eV on 13 surfaces, against cells of about 800 to 1,500 atoms, which for the amorphous ones were wider but no deeper. The projectile's fate was the same in 97%, and the energy that it kept differed by a mean 0.4% of the impact's. Where either cell lost an atom off its top, both lost as many in about 70%. The counts of broken bonds differed by 28% of their mean. In r²SCAN this method passed our check against measured scattering and trapping of noble gases on Pt and W, which doesn't test damage or sputtering. For Xe of 4 to 14 eV on Pt(111), the 89 of 96 trajectories that left at the measured angles lost a mean 47% of their energy, against 53% measured at 800 K (Rettner, Barker and Bethune, Phys. Rev. Lett. 67, 2183 (1991), read off a later replot). Their mean error was 11% of the loss, and 34% of its larger changes, of which 94% had the right sign. That met the mark that we had set beforehand. Of He atoms of 8, 15 and 25 eV on W(100), in a narrower cell of 64 atoms with the c(2×2) reconstruction, 0 of 32, 4 of 32, 9 of 32 weren't reflected, which a thin slab and a short run overstate, against 1%, 6%, 20% measured (van Gorkum and Kornelsen, Radiat. Eff. 52, 25 (1980)). That met the mark that we had set beforehand.", "depths": "Depths count down from the host's top, which is the highest atom of its own elements in the slab at rest, outside any loose molecule, and are negative above that. Bonds are judged by distance.", "first_atoms_near_the_line_of_flight_in_r²SCAN": [{"atom": "Pt", "depth_Å": 0.0, "off_the_line_by_Å": 0.39, "bonded_to": "9 Pt", "its_shortest_bond_Å": 2.77, "Bader_charge_e": -0.05}, {"atom": "Pt", "depth_Å": 2.33, "off_the_line_by_Å": 0.99, "bonded_to": "12 Pt", "its_shortest_bond_Å": 2.77, "Bader_charge_e": 0.04}, {"atom": "Pt", "depth_Å": 2.33, "off_the_line_by_Å": 1.65, "bonded_to": "12 Pt", "its_shortest_bond_Å": 2.77, "Bader_charge_e": 0.04}, {"atom": "Pt", "depth_Å": 4.62, "off_the_line_by_Å": 1.5, "bonded_to": "12 Pt", "its_shortest_bond_Å": 2.77, "Bader_charge_e": 0.02}], "outcome_in_r²SCAN": "The Xe is reflected, and keeps 1.94 eV (28.6% of its energy). Nothing else leaves within 341 fs. No bond is left broken or new.", "the_trajectory_in_r²SCAN": {"fs": 341, "steps": 66, "the_projectile's_greatest_depth_Å": -1.84, "its_closest_approaches_Å": {"Pt": 2.06}, "what_came_clear": [{"what": "Xe", "through": "the top", "clear_after_fs": 281, "kinetic_energy_far_away_eV": 1.94, "degrees_from_the_normal": 28, "turned_by_degrees": 124, "cost_of_the_rest_of_its_way_when_taken_out_eV": 0.05}], "greatest_kinetic_energy_of_one_of_the_slab's_atoms_eV": {"Pt": {"in_the_trajectory": 3.29, "from_a_head-on_collision_of_two_free_atoms": 6.54}}, "where_the_energy_is_at_the_end_eV": {"the_motion_of_all_that_left": 1.94, "the_motion_of_all_that_stayed": 2.33, "potential_energy": 1.81, "taken_up_by_friction": 0.74, "lost_by_the_total's_error": -0.03}, "some_steps": {"columns": ["fs", "the projectile's depth, Å", "its kinetic energy, eV", "its nearest atom, Å", "the slab's kinetic energy, eV", "the potential energy, eV"], "rows": [[1.3, -4.32, 6.86, "Pt 4.43", 0.0, -0.06], [24.0, -3.69, 6.91, "Pt 3.90", 0.0, -0.11], [44.4, -3.13, 6.88, "Pt 3.44", 0.0, -0.08], [65.0, -2.57, 6.52, "Pt 2.80", 0.0, 0.28], [87.0, -2.03, 4.2, "Pt 2.20", 0.15, 2.44], [97.5, -1.87, 1.58, "Pt 2.06", 0.99, 4.29], [130.6, -2.05, 1.49, "Pt 2.70", 2.82, 2.51], [172.6, -2.65, 2.01, "Pt 3.50", 2.4, 2.4], [208.6, -3.21, 2.05, "Pt 3.93", 1.78, 2.95], [244.6, -3.76, 2.02, "Pt 4.35", 1.74, 2.95], [280.6, -4.31, 1.99, "Pt 4.79", 1.93, 2.57], [322.6, null, null, null, 2.17, 2.1]]}}, "the_hardest_collision": {"about": "The step with the greatest force on the projectile, before anything had left. Its potential energy counts from the slab at rest and the projectile far away, and is a single point in each method on r²SCAN's structures. ", "fs": 97.5, "depth_Å": -1.87, "nearest_atom": "Pt", "distance_Å": 2.06, "r²SCAN_force_eV_per_Å": 17.7, "the_projectile's_kinetic_energy_eV": 1.58, "potential_energy_eV": {"r²SCAN": 4.29, "r²SCAN+rVV10": 3.96, "PBEsol": 3.73, "RPBE": 5.13}, "the_methods'_spread": "1.40 eV, which is 21% of the impact's energy"}, "starting_structure": {"about": "36 atoms at and beneath the first contact, relaxed in r²SCAN. All places are in Cartesian Å, with x and y from the aim, and z from the host's top. The line of flight crosses x = y = 0 at z = 2.00.", "cell": [[14.422, 2.776, 0.0], [-9.615, 11.102, 0.0], [0.0, 0.0, 23.0]], "atoms": ["Pt -0.79 -0.05 0.00", "Pt 1.61 -1.44 0.00", "Pt -0.79 2.73 0.00", "Pt -3.20 1.34 0.00", "Pt 4.02 2.73 0.00", "Pt 1.61 -4.21 0.00", "Pt 4.02 -2.82 0.00", "Pt -3.20 4.12 0.00", "Pt -3.19 -4.21 0.00", "Pt 1.61 1.34 0.00", "Pt -0.79 -2.82 0.00", "Pt 4.02 -0.05 0.00", "Pt -3.19 -1.44 0.00", "Pt 1.61 4.12 0.00", "Pt -0.79 5.50 0.00", "Pt 0.81 -0.04 -2.33", "Pt -1.59 1.34 -2.33", "Pt 0.81 2.73 -2.33", "Pt -1.59 -1.43 -2.33", "Pt 3.22 1.34 -2.33", "Pt 0.81 -2.82 -2.33", "Pt 3.22 -1.43 -2.33", "Pt -1.59 4.12 -2.33", "Pt -3.99 -0.05 -2.33", "Pt 3.22 4.12 -2.33", "Pt -1.59 -4.21 -2.33", "Pt 5.62 -0.04 -2.33", "Pt 3.22 -4.21 -2.33", "Pt -3.99 2.73 -2.33", "Pt 0.81 5.51 -2.33", "Pt 0.01 1.35 -4.62", "Pt 0.01 -1.43 -4.62", "Pt 2.42 -0.04 -4.62", "Pt -2.39 -0.04 -4.62", "Pt 2.41 2.73 -4.62", "Pt 2.42 -2.82 -4.62"]}, "run_times": ["r²SCAN relaxation in VASP (140 atoms): 4,048 s on 32 vCPUs (AMD EPYC).", "single points of a free atom or molecule in VASP, in several spin states (r²SCAN) (1 atoms): 139 s on 16 vCPUs (AMD EPYC).", "a leg of a r²SCAN trajectory in VASP, 2 runs (141 atoms): 1,680 to 12,311 s each on 32 vCPUs (AMD EPYC, Intel Xeon).", "single points in VASP (r²SCAN, r²SCAN+rVV10, PBEsol, RPBE), 2 runs (140 to 141 atoms): 1,139 to 1,436 s each on 32 vCPUs (AMD EPYC, Intel Xeon).", "single points of a free atom or molecule in VASP, in several spin states (r²SCAN, r²SCAN+rVV10, PBEsol, RPBE) (1 atoms): 111 s on 16 vCPUs (AMD EPYC).", "r²SCAN single point in VASP, with Bader's charges by critic2 (140 atoms): 1,088 s on 32 vCPUs (Intel Xeon)."]}